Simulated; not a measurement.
{"formula": "Rb6AtCl5", "space_group": "C2/m", "property": "refractive index and optical absorption", "method": {"name": "r²SCAN+rVV10 by independent particles, moved to HSE06's gap, without excitons, local fields, phonons or spin–orbit coupling", "program": "dft", "known_error": "In our tests on 54 crystals with direct gaps over 1.2 eV, it missed the refractive index measured below the gap by 3% on average, while Abbe numbers were about a quarter too high, and absorption near the edge was often only half the measured."}, "notes": ["If p, d or f levels of At form a band edge, spin–orbit coupling mixes them, which can brighten a weak or forbidden transition, though not one that parity forbids.", "The onsets rest on HSE06's gap, which is too narrow in such halides, and leave out excitons, which lower a real edge and so take back part of that error. In our tests on five, that gap lay from 1.5 eV under the measured edge of absorption to 0.3 above it.", "The remaining notes are on the crystal's structure and ground state.", "Nearly all the compounds of At from which the hull is built are copies of like elements' compounds, so a missing competing phase is likelier than usual.", "Spin–orbit coupling, left out unless a result names it, is strong in At. In our r²SCAN tests it raised four astatides' formation energies by 0.2 eV per At atom, lowered KAtF₄'s by as much, and narrowed the astatides' gaps by up to 0.9 eV.", "The gap in r²SCAN+rVV10 is typically 20 to 30% too narrow, by our tests.", "With spin–orbit coupling a gap in r²SCAN+rVV10 is usually too narrow, so it needn't be nearer the real one than the gap without."], "caution": "Some of these results are doubtful; see the notes after them.", "values": {"refractive_index_at_long_wavelengths": 1.6, "electronic_permittivity": 2.56, "refractive_index_at_589_nm": 1.62, "birefringence_at_long_wavelengths": 0.002, "birefringence_at_589_nm": 0.002, "abbe_number": 37, "onset_of_direct_absorption_at_1_per_μm_eV": 5.06, "onset_above_band_gap_eV": 0.08, "onset_of_direct_absorption_at_10_per_μm_eV": 6.21, "direct_absorption_at_589_nm_per_μm": 0, "efficiency_of_an_ideal_solar_cell_0.5_μm_thick_by_direct_absorption_percent": 0.0}, "structure": {"cell": {"a": 8.234, "b": 14.236, "c": 8.218, "beta": 109.67}, "sites": [["Rb", "4i", 0.2683, 0, 0.7384], ["Rb", "8j", 0.2337, 0.3214, 0.7393], ["At", "2a", 0, 0, 0], ["Cl", "2d", 0, 0.5, 0.5], ["Cl", "4g", 0, 0.3324, 0], ["Cl", "4h", 0, 0.1602, 0.5]], "relaxed_in": "r²SCAN+rVV10", "starting_structure": "a guess, made by putting other elements into another crystal's structure, with its cell estimated from like compounds, by learned potentials and a fit to DFT's volumes"}, "ground_state": {"method": "r²SCAN+rVV10", "program": "dft", "energy_above_hull_meV_per_atom": 26, "magnetic_order": "none"}, "notes_on_the_results": {"notes": ["Every transition is moved up by 0.58 eV, which makes the least direct gap 4.97 eV, as in HSE06. That is also its band gap.", "The transition across r²SCAN+rVV10's least direct gap, at Γ, is weak: its Kane energy 2|p|²/m is 0.97 eV, as a mean over polarisations. The first transition at that point whose mean Kane energy is 1 eV or more lies 0.07 eV higher.", "The polarisations' onsets lie close together: their spread, from where one reaches 1 per μm to where all do, is 0.07 eV.", "Up to 12 eV, the mean ε₂, smoothed by 0.1 eV, has peaks of 3.1 at 7.4 eV, 2.7 at 8.6 eV, 3.3 at 9.4 eV and 2.7 at 11.0 eV.", "Spin–orbit coupling, which is left out, narrows the least direct gap by 0.71 eV, and may move the onsets by as much."]}, "run_times": {"this_property": ["HSE06 single point with band energies (12 atoms, 18 k-points, bands at 5 k-points): 40 s on 16 vCPUs (Intel Xeon).", "r²SCAN+rVV10 single point with independent-particle optics, 2 runs (12 atoms, 36 k-points): 21 s (1 k-point for the optics, 36 empty bands) and 4.1 min (77 empty bands, k·p interpolation between the k-points) on 4 vCPUs (AMD EPYC).", "Together these used 28 vCPU-minutes."]}}